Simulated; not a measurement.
{"material": "Ti₅Ge₃ on 3C-SiC(110)", "family": "contacts to silicon carbide", "design": {"semiconductor": "3C-SiC", "face": "(110)", "contact": "Ti5Ge3"}, "name": "Ti₅Ge₃ on 3C-SiC(110)", "semiconductor": "3C-SiC", "semiconductor_face": "(110)", "contact": "Ti5Ge3", "contact_structure": "Mn₅Si₃ type", "contact_space_group": "P6_3/mcm", "spin": "none, so any magnetic order is left out", "terminating_element": null, "segregated_element": null, "method": "Periodic cells of alternating semiconductor and contact, each with two interfaces and its own orientation of the contact, which takes the strain. The learned potential PET-MAD chose each cell's endings and arrangement. Our DFT code then relaxed all but the semiconductor's middle in r²SCAN (PAW, 480 eV). A barrier joins r²SCAN's Fermi level to the bulk's HSE06 band edges through the electrostatic potential in that middle, with spin–orbit coupling in the valence edge. It and the interface energy are means of the cell's two interfaces. The interface energy is against the bulk semiconductor and the strained contact, whose strain energy is the learned potential's, at the chemical potentials given, which are in the middle of any range that is left free, and against the pure element for any added atoms. That with no reservoir has each cell at the potentials that favour it least, of those that the two crystals allow. A relaxation has settled once its forces are under 0.12 eV/Å and the next step promises under 0.03 eV, or once they are under 0.35 eV/Å and two steps have gained under 0.03 eV.", "check_against_measurements": {"summary": "This method failed its comparison with measurements on such contacts. Against 8 published barriers of cleanly laid or reacted contacts on bare 6H-SiC, it was 0.39 eV off (root mean square), and 0.18 eV too high on average. Seven more, on oxygen-covered 3C-SiC, were 0.71 eV too low. Over all 15, the difference between two contacts was 0.51 eV off, which is worse than the 0.41 eV of predicting none, and had the right sign in only 12 of 23 pairs that differ by 0.2 eV or more. Most compounds, and interface energies, are unchecked. The calculated gaps are 0.11 to 0.14 eV under the measured ones in Hara's thesis (Kyoto University). So these values are this method's, and aren't known to be a real contact's.", "properties": {}}, "notes": ["with one cell, the barrier is that of the arrangement found, and another search could give a different one", "every interface is clean and at 0 K; the search lets the outer 3 to 4 Å of each crystal mix, which for a reactive metal can take up most or all of the contact, as that may be only 11 Å thick", "the search is short and can miss the lowest arrangement, and the barriers have no image lowering or band bending", "the k-mesh is shifted to leave out the zone's centre, so states at a band's very edge aren't sampled; a negative barrier means that the Fermi level lies in the band, and its size is rough", "VASP supplied the band edges' small steps from the k-mesh to the true extrema, and the spin–orbit shift"], "caution": "Some of these results are doubtful; see the notes after them.", "electron_barrier_eV": 0.06, "hole_barrier_eV": 2.17, "hse06_band_gap_eV": 2.22, "interface_energy_J_per_m2": 1.67, "interface_energy_with_no_reservoir_J_per_m2": 2.14, "values_are": "means over the cells", "cells_without_a_result": 0, "barrier_standard_error_eV": 0.27, "barrier_standard_error_is": "from the 0.27 eV by which such a contact's cells usually scatter", "chemical_potentials_against_the_elements_eV": {"Si": -0.36, "C": -0.36, "Ti": -0.61, "Ge": -1.01}, "cells": [{"contact_face": "(10-10)", "contact_strains_percent": [2.6, -0.1], "area_angstrom2": 40.2, "formula": "C41Ge16Si42Ti30", "electron_barrier_eV": 0.06, "hole_barrier_eV": 2.17, "interface_energy_J_per_m2": 1.67, "rough_electron_barriers_at_the_semiconductors_upper_and_lower_faces_from_the_field_in_its_middle_eV": [0.0, 0.12], "k_mesh": [6, 4, 1], "largest_force_eV_per_angstrom": 0.114, "relaxation_settled": true, "thickest_mixed_layer_angstrom": 0.0, "contact_atoms": 46, "contact_atoms_over_3.6_angstrom_from_the_semiconductors": 32, "structure_from_the_learned_potential": {"lattice_angstrom": [[3.079, 4.354, 0.0], [-6.157, 4.354, 0.0], [1.201, -0.024, 40.13]], "species": ["Ti", "Ti", "Ti", "Ti", "Ge", "Ge", "Ge", "Ge", "Ti", "Ti", "Ti", "Ti", "Ti", "C", "Si", "C", "C", "Si", "Si", "C", "Si", "Si", "C", "Si", "C", "C", "C", "C", "Si", "Si", "Si", "Si", "C", "Si", "C", "Si", "C", "Si", "C", "Si", "C", "Si", "C", "Si", "C", "Si", "C", "Si", "C", "Si", "C", "Si", "C", "Si", "C", "Si", "C", "Si", "C", "Si", "C", "Si", "C", "Si", "C", "Si", "C", "Si", "C", "Si", "C", "Si", "C", "Si", "C", "Si", "C", "Si", "C", "Si", "C", "Si", "Si", "C", "C", "Si", "C", "Si", "C", "Si", "C", "Si", "C", "Si", "C", "Si", "Ti", "Ti", "Ti", "Ti", "Ti", "Ge", "Ge", "Ge", "Ge", "Ti", "Ti", "Ti", "Ti", "Ge", "Ge", "Ti", "Ti", "Ti", "Ti", "Ti", "Ti", "Ge", "Ge", "Ge", "Ge", "Ti", "Ti", "Ti", "Ti", "Ge", "Ge", "Ti", "Ti"], "cartesian_positions_angstrom": [[-4.639, 6.094, -15.276], [-1.521, 7.23, -15.192], [-1.595, 2.335, -14.685], [-0.033, 4.525, -14.675], [2.665, 4.192, -14.255], [-2.698, 4.809, -14.215], [0.441, 2.508, -13.025], [-0.413, 6.502, -12.83], [-4.652, 4.494, -12.22], [1.487, 4.86, -12.053], [-3.043, 6.596, -11.994], [-1.517, 4.14, -11.998], [0.123, 2.299, -10.597], [-1.682, 5.509, -10.066], [-3.105, 8.504, -10.062], [-4.585, 5.409, -10.036], [-1.471, 1.148, -9.979], [-3.094, 4.321, -9.985], [-0.044, 4.656, -9.949], [0.02, 3.288, -8.528], [-1.573, 6.509, -8.509], [-4.565, 6.511, -8.444], [-3.108, 3.229, -8.456], [-1.555, 2.207, -8.439], [-3.075, 7.608, -8.427], [-1.543, 5.424, -6.951], [-1.532, 1.096, -6.929], [-4.622, 5.434, -6.927], [0.008, 4.358, -6.94], [-3.084, 4.336, -6.922], [-0.001, 0.004, -6.913], [-1.54, 6.521, -5.393], [-3.082, 3.259, -5.388], [-4.617, 6.533, -5.38], [-3.078, 7.617, -5.391], [-1.54, 2.181, -5.378], [0.002, 3.268, -5.404], [-3.079, 4.354, -3.848], [-1.539, 5.442, -3.848], [-6.157, 4.354, -3.848], [-4.618, 5.442, -3.848], [0.0, 4.354, -3.848], [-1.539, 1.088, -3.848], [-1.539, 6.531, -2.309], [-3.079, 3.265, -2.309], [-4.618, 6.531, -2.309], [-3.079, 7.619, -2.309], [-1.539, 2.177, -2.309], [0.0, 3.265, -2.309], [-3.079, 4.354, -0.77], [-1.539, 5.442, -0.77], [-6.157, 4.354, -0.77], [-4.618, 5.442, -0.77], [0.0, 4.354, -0.77], [-1.539, 1.088, -0.77], [-1.539, 6.531, 0.77], [-3.079, 3.265, 0.77], [-4.618, 6.531, 0.77], [-3.079, 7.619, 0.77], [-1.539, 2.177, 0.77], [0.0, 3.265, 0.77], [-3.079, 4.354, 2.309], [-1.539, 5.442, 2.309], [-6.157, 4.354, 2.309], [-4.618, 5.442, 2.309], [0.0, 4.354, 2.309], [-1.539, 1.088, 2.309], [-1.539, 6.531, 3.848], [-3.079, 3.265, 3.848], [-4.618, 6.531, 3.848], [-3.079, 7.619, 3.848], [-1.539, 2.177, 3.848], [0.0, 3.265, 3.848], [-3.078, 4.348, 5.383], [-1.539, 5.434, 5.398], [-6.154, 4.357, 5.377], [-4.616, 5.444, 5.395], [-0.004, 4.353, 5.385], [-1.541, 1.084, 5.4], [1.532, 2.194, 6.918], [-3.07, 7.61, 6.907], [-1.536, 6.515, 6.932], [-1.534, 2.154, 6.946], [-3.075, 3.252, 6.937], [-0.018, 3.264, 6.944], [-3.129, 4.382, 8.429], [-4.628, 5.495, 8.466], [-6.075, 4.296, 8.458], [1.578, 5.367, 8.49], [0.039, 4.325, 8.48], [-1.559, 5.468, 8.529], [-1.899, 7.004, 9.884], [-3.126, 3.327, 9.974], [-1.672, 1.975, 10.094], [-0.029, 3.266, 10.097], [1.431, 2.116, 10.112], [-1.532, 4.556, 10.542], [-3.416, 2.714, 11.972], [-3.292, 6.177, 12.093], [1.18, 4.463, 12.148], [-0.288, 2.289, 12.257], [-5.375, 4.262, 12.757], [-1.398, 4.644, 13.018], [-2.267, 2.014, 14.233], [1.607, 2.6, 14.233], [-3.453, 4.486, 14.663], [-1.883, 6.669, 14.663], [-0.298, 0.662, 15.152], [-0.321, 3.904, 15.278], [-4.882, 3.878, 16.821], [-2.0, 5.093, 16.824], [-4.212, 6.667, 16.782], [-2.671, 2.299, 16.786], [-0.379, 0.681, 18.421], [-0.378, 3.943, 18.454], [-1.913, 6.665, 18.989], [-3.45, 4.489, 18.995], [-2.349, 2.074, 19.337], [1.6, 2.55, 19.331], [-5.431, 4.253, 20.777], [-1.479, 4.731, 20.798], [-0.375, 2.313, 21.127], [1.164, 4.487, 21.131], [-3.456, 2.866, 21.691], [-3.458, 6.12, 21.677], [-1.812, 1.702, 23.293], [1.067, 2.918, 23.296], [-1.143, 4.497, 23.36], [-5.761, 4.471, 23.332]]}, "structure_relaxed_in_r2scan": {"lattice_angstrom": [[3.079, 4.354, 0.0], [-6.157, 4.354, 0.0], [1.196, -0.012, 40.115]], "species": ["Ti", "Ti", "Ti", "Ti", "Ge", "Ge", "Ge", "Ge", "Ti", "Ti", "Ti", "Ti", "Ti", "C", "Si", "C", "C", "Si", "Si", "C", "Si", "Si", "C", "Si", "C", "C", "C", "C", "Si", "Si", "Si", "Si", "C", "Si", "C", "Si", "C", "Si", "C", "Si", "C", "Si", "C", "Si", "C", "Si", "C", "Si", "C", "Si", "C", "Si", "C", "Si", "C", "Si", "C", "Si", "C", "Si", "C", "Si", "C", "Si", "C", "Si", "C", "Si", "C", "Si", "C", "Si", "C", "Si", "C", "Si", "C", "Si", "C", "Si", "C", "Si", "Si", "C", "C", "Si", "C", "Si", "C", "Si", "C", "Si", "C", "Si", "C", "Si", "Ti", "Ti", "Ti", "Ti", "Ti", "Ge", "Ge", "Ge", "Ge", "Ti", "Ti", "Ti", "Ti", "Ge", "Ge", "Ti", "Ti", "Ti", "Ti", "Ti", "Ti", "Ge", "Ge", "Ge", "Ge", "Ti", "Ti", "Ti", "Ti", "Ge", "Ge", "Ti", "Ti"], "cartesian_positions_angstrom": [[-4.621, 6.095, -15.267], [-1.543, 7.215, -15.218], [-1.587, 2.326, -14.672], [-0.033, 4.514, -14.664], [2.674, 4.21, -14.259], [-2.699, 4.787, -14.209], [0.458, 2.514, -13.02], [-0.439, 6.493, -12.86], [-4.655, 4.491, -12.177], [1.499, 4.872, -12.035], [-3.044, 6.599, -12.016], [-1.524, 4.102, -11.985], [0.131, 2.277, -10.601], [-1.677, 5.513, -10.065], [-3.104, 8.475, -10.09], [-4.579, 5.396, -10.008], [-1.507, 1.166, -9.986], [-3.09, 4.312, -9.983], [-0.056, 4.638, -9.959], [0.02, 3.291, -8.52], [-1.574, 6.517, -8.512], [-4.563, 6.516, -8.453], [-3.108, 3.232, -8.445], [-1.561, 2.204, -8.452], [-3.078, 7.617, -8.42], [-1.544, 5.428, -6.945], [-1.531, 1.101, -6.925], [-4.622, 5.442, -6.92], [0.007, 4.361, -6.946], [-3.085, 4.341, -6.927], [-0.001, 0.008, -6.919], [-1.54, 6.523, -5.4], [-3.082, 3.263, -5.381], [-4.616, 6.536, -5.387], [-3.077, 7.62, -5.383], [-1.54, 2.182, -5.386], [0.002, 3.27, -5.397], [-3.079, 4.354, -3.848], [-1.539, 5.442, -3.848], [-6.157, 4.354, -3.848], [-4.618, 5.442, -3.848], [0.0, 4.354, -3.848], [-1.539, 1.088, -3.848], [-1.539, 6.531, -2.309], [-3.079, 3.265, -2.309], [-4.618, 6.531, -2.309], [-3.079, 7.619, -2.309], [-1.539, 2.177, -2.309], [0.0, 3.265, -2.309], [-3.079, 4.354, -0.77], [-1.539, 5.442, -0.77], [-6.157, 4.354, -0.77], [-4.618, 5.442, -0.77], [0.0, 4.354, -0.77], [-1.539, 1.088, -0.77], [-1.539, 6.531, 0.77], [-3.079, 3.265, 0.77], [-4.618, 6.531, 0.77], [-3.079, 7.619, 0.77], [-1.539, 2.177, 0.77], [0.0, 3.265, 0.77], [-3.079, 4.354, 2.309], [-1.539, 5.442, 2.309], [-6.157, 4.354, 2.309], [-4.618, 5.442, 2.309], [0.0, 4.354, 2.309], [-1.539, 1.088, 2.309], [-1.539, 6.531, 3.848], [-3.079, 3.265, 3.848], [-4.618, 6.531, 3.848], [-3.079, 7.619, 3.848], [-1.539, 2.177, 3.848], [0.0, 3.265, 3.848], [-3.08, 4.351, 5.389], [-1.54, 5.438, 5.393], [-6.158, 4.358, 5.379], [-4.62, 5.447, 5.388], [-0.005, 4.355, 5.394], [-1.543, 1.09, 5.394], [1.533, 2.202, 6.923], [-3.075, 7.616, 6.89], [-1.543, 6.521, 6.938], [-1.536, 2.16, 6.955], [-3.08, 3.257, 6.932], [-0.02, 3.272, 6.943], [-3.14, 4.379, 8.44], [-4.627, 5.5, 8.45], [-6.074, 4.314, 8.456], [1.568, 5.383, 8.491], [0.038, 4.328, 8.499], [-1.57, 5.472, 8.524], [-1.938, 6.993, 9.874], [-3.162, 3.335, 9.972], [-1.687, 1.953, 10.137], [0.001, 3.266, 10.091], [1.441, 2.082, 10.126], [-1.522, 4.529, 10.561], [-3.43, 2.712, 11.965], [-3.276, 6.17, 12.097], [1.182, 4.488, 12.166], [-0.279, 2.299, 12.222], [-5.388, 4.261, 12.767], [-1.386, 4.64, 13.019], [-2.259, 2.028, 14.232], [1.613, 2.592, 14.235], [-3.454, 4.48, 14.656], [-1.887, 6.669, 14.655], [-0.304, 0.663, 15.171], [-0.307, 3.908, 15.272], [-4.881, 3.873, 16.818], [-1.983, 5.084, 16.812], [-4.179, 6.645, 16.781], [-2.677, 2.313, 16.779], [-0.357, 0.666, 18.436], [-0.379, 3.948, 18.462], [-1.906, 6.661, 18.979], [-3.439, 4.484, 18.979], [-2.333, 2.066, 19.322], [1.6, 2.546, 19.318], [-5.413, 4.247, 20.783], [-1.48, 4.728, 20.801], [-0.366, 2.309, 21.133], [1.173, 4.485, 21.128], [-3.441, 2.848, 21.671], [-3.458, 6.127, 21.662], [-1.818, 1.699, 23.287], [1.084, 2.918, 23.295], [-1.125, 4.478, 23.347], [-5.762, 4.493, 23.32]]}}], "notes_on_the_results": {"notes": ["at electron barriers under 0.02 eV the Fermi level is inside r²SCAN's own conduction band, whose electrons may hold the barrier up", "the search could add or remove atoms at the chemical potentials given, as if from a reservoir, and the interface energy includes what that gained; had the two crystals been their only source, with pure elements left over, the same cells would give 2.14 J/m², or less if those elements reacted in turn"]}, "run_times": ["structure search with the learned potential PET-MAD (129 atoms): 642 s on 16 vCPUs (AMD EPYC).", "r²SCAN relaxation in our DFT code (129 atoms): 115 s on 16 vCPUs (Intel Xeon).", "r²SCAN single point in our DFT code (129 atoms): 308 s on 16 vCPUs (AMD EPYC)."]}